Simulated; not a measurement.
{"formula": "ScZr3N", "space_group": "P2_1/c", "property": "magnetic ground state among collinear orders", "method": {"name": "r²SCAN", "program": "dft", "known_error": "On metals with no moment on V to Ni or in an f shell in our tests, it told rightly whether a magnet has a net moment or is an antiferromagnet in 4 of 7, gave moments to 7 of 18 that have no magnetic order, and made weak magnets' moments several times too large. Its competing phases and elements may have used any of our builds. Put on one zero, their energies agreed within 0.13 meV per atom in nine of ten, but about one magnetic run in fifty ended in another state."}, "notes": ["The moments are spins alone, and a site's is that within a sphere whose radius is about 0.4 of its atom's shortest bond.", "A label such as Zr1 counts that element's sites, in the structure's order."], "caution": "Some of these results are doubtful; see the notes after them.", "structure": {"cell": {"a": 8.453, "b": 5.679, "c": 8.356, "beta": 103.11}, "sites": [["Sc", "4e", 0.0644, 0.0814, 0.1874], ["Zr", "4e", 0.1925, 0.5895, 0.0586], ["Zr", "4e", 0.322, 0.0777, 0.9361], ["Zr", "4e", 0.4441, 0.5821, 0.8159], ["N", "4e", 0.438, 0.7478, 0.562]], "relaxed_in": "r²SCAN", "starting_structure": "a calculated one from the Alexandria database"}, "values": {"magnetic_order": "ferromagnetic", "kind_of_order_is_decided_in_this_method": false, "net_moment_μB_per_formula_unit": 0.74, "magnetisation_T": 0.088, "site_moments_μB": {"Sc": 0.18, "Zr1": 0.09}, "spin_polarisation_at_fermi_level_percent": -21, "list_of_orders": [{"order": "parallel spins", "energy_meV_per_magnetic_atom": 0}, {"order": "no moments", "energy_meV_per_magnetic_atom": 7.7}]}, "ground_state": {"method": "r²SCAN", "program": "dft", "energy_above_hull_meV_per_atom": 97}, "notes_on_the_results": {"notes": ["By their coarse meshes of k-points, the list's energies can be several meV off.", "The polarisation is averaged over about 0.1 eV, and is negative since it favours the minority spin.", "The magnetic order is undecided, since a rougher run with opposed spins, which are slight within the atomic spheres, ended near or below parallel spins and wasn't followed up. The values are for the lowest of the other states. DFT often gives a metal weak moments that the real one lacks, so this one's may not be real.", "No state is clearly lower than this one, of those found from 12 collinear starts. The list's distances and energies, per Sc, are from rougher runs with fewer k-points, on the structure relaxed from parallel spins. With the two compared states relaxed and with the full k-points, the best other state lies 5.0 meV per Sc higher. Most of the moment lies outside the spheres of the atoms that count as magnetic, so these energies aren't couplings between those atoms' spins. One rougher run, whose opposed spins are slight within the atomic spheres, ended 2.9 meV per Sc above parallel spins, and isn't counted among the other states. So parallel spins may lead by less or not at all."]}}